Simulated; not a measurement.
{"formula": "Na2Pb2O3", "space_group": "C2/m", "property": "effective masses", "method": {"name": "r²SCAN+rVV10 without spin–orbit coupling or phonons, as the bare bands' conductivity masses, averaged over each edge's carriers at 300 K", "program": "The DFT code and BoltzTraP2 26.3.1", "known_error": "In our tests against HSE06 with spin–orbit coupling, r²SCAN's mean masses were 8% off for the electrons of 12 semiconductors and 13% off for the holes of nine, which were mostly too light."}, "notes": ["The layers lie in the ab plane.", "A carrier's mass is the harmonic mean over directions.", "The distance to the next band is the least at one k-point, among the states within 0.1 eV of the edge.", "Spin–orbit coupling on its heavy atoms can change the masses markedly.", "Coordinates of k are in the reciprocal axes of the conventional cell.", "The remaining notes are on the crystal's structure and ground state.", "The gap in r²SCAN+rVV10 is typically 20 to 30% too narrow, by our tests."], "caution": "The crystal's structure or ground state is in some doubt; see the notes after the results.", "structure": {"cell": {"a": 11.177, "b": 3.313, "c": 6.695, "beta": 99.2}, "sites": [["Na", "4i", 0.3652, 0, 0.1106], ["Pb", "4i", 0.1176, 0, 0.3071], ["O", "2a", 0, 0, 0], ["O", "4i", 0.2664, 0, 0.7766]], "relaxed_in": "r²SCAN+rVV10", "starting_structure": "a calculated one from the Alexandria database"}, "values": {"electron_mass_mₑ": 0.76, "electron_masses_by_direction_mₑ": {"along b": 0.42, "normal to the ab plane": 1.1, "along a": 1.7}, "electron_mass_within_layers_mₑ": 0.67, "electron_density_of_states_mass_mₑ": 1.3, "effective_density_of_conduction_states_at_300_K_per_cm3": 3.9e+19, "conduction_bottom_at": "zone-boundary point k = (0.5, 0.5, −0.5)", "distance_to_the_next_conduction_band_eV": 1.38, "hole_mass_mₑ": 1.5, "hole_masses_by_direction_mₑ": {"along c": 0.65, "along b": 2.8, "normal to the bc plane": 29}, "hole_mass_within_layers_mₑ": 4.5, "hole_density_of_states_mass_mₑ": 4.4, "effective_density_of_valence_states_at_300_K_per_cm3": 2.3e+20, "valence_top_at": "near k = (0, 0.54, 0)", "distance_to_the_next_valence_band_eV": 1.14}, "ground_state": {"method": "r²SCAN+rVV10", "program": "dft", "energy_above_hull_meV_per_atom": 39, "magnetic_order": "none"}, "notes_on_the_results": {"notes": ["The remaining notes are on the crystal's structure and ground state.", "The crystal lies 39 meV per atom above another structure of this formula, one from our own calculations in space group C2/c."]}, "run_times": {"this_property": ["r²SCAN+rVV10 single point with band energies, 2 runs (7 atoms, 80 k-points): 11 s (bands at 1 k-point) and 15 s (bands at 128 k-points) on 4 vCPUs (Intel Xeon).", "r²SCAN+rVV10 single point with band energies, 4 runs (7 atoms, 80 k-points): from 6 s (bands at 291 k-points) to 11 s (bands at 320 k-points) on 16 vCPUs (Intel Xeon), summing to 33 s.", "BoltzTraP2, band interpolation and Boltzmann transport (7 atoms, 2 bands, 641 irreducible k-points): 9 s on 4 vCPUs (AMD EPYC).", "Together these used 11 vCPU-minutes."]}}